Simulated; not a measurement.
{"formula": "Ga0.5Sc0.5TaO4", "space_group": "P2/c", "property": "random alloy", "of": {"alloy": "Ga1-xScxTaO4", "x": 0.5}, "method": {"name": "r²SCAN on a special quasirandom cell of 120 atoms, at 0 K and without the entropy of mixing; the gap is HSE06's without spin–orbit coupling, self-consistent on one k-point, plus what a dense mesh adds in the end members, and with degenerate band edges averaged", "program": "The DFT code, and icet 4.0 for the arrangement", "known_error": "In our tests on 35 oxides of early transition metals to which it gave over 4 eV, HSE06's gap was always wider than the measured one, mostly an edge of absorption, by 1.0 eV on average; in 15 alloys, mostly of tetrahedral semiconductors, its bowing was 0.2 eV off on average."}, "notes": ["A point with no name holds a band edge of an end member, and in the alloy may lie on a valley's slope.", "The gap with spin–orbit coupling is HSE06's, less the 0.02 eV that the coupling takes from the end members' gaps in r²SCAN, in proportion.", "In our tests two codes' mixing energies differed by up to 1.3 meV per atom, which here would be 0.03 eV in the interaction parameter.", "The distances are means over each shared site's 6 nearest atoms.", "Coordinates of k are in the reciprocal axes of the conventional cell."], "structure": {"cell": {"a": 4.699, "b": 5.641, "c": 5.033, "beta": 89.51}, "sites": [[{"Ga": 0.5, "Sc": 0.5}, "2e", 0, 0.1703, 0.25], ["Ta", "2f", 0.5, 0.6792, 0.25], ["O", "4g", 0.2324, 0.1151, 0.9134], ["O", "4g", 0.2774, 0.3898, 0.4275]], "relaxed_in": "r²SCAN", "starting_structure": "one between the relaxed GaTaO4 and ScTaO4, both begun in the structure of GaTaO4, which is a calculated one from the Materials Cloud three-dimensional crystals database, as copied in the data set Massive Atomic Diversity"}, "values": {"band_gap_eV": 5.31, "band_gap_with_spin_orbit_eV": 5.29, "gap_type": "indirect", "valence_top_at": "Γ", "conduction_bottom_at": "near k = (0.12, 0.01, −0.45)", "least_direct_gap_eV": 5.55, "gaps_to_the_conduction_edge_at_other_points_eV": {"near k = (0.12, 0, 0.36)": 5.51, "near k = (0.29, 0.49, 0.35)": 5.77, "near k = (0.05, 0.5, 0.34)": 5.8, "near k = (0.36, 0, −0.39)": 5.86, "near k = (0.3, 0, 0.18)": 5.95}, "bowing_at_this_x_eV": 1.08, "end_members_gaps_in_this_structure_eV": {"GaTaO4": 5.17, "ScTaO4": 5.84}, "mixing_energy_meV_per_atom": 9.4, "interaction_parameter_eV_per_shared_site": 0.227, "formation_energy_eV_per_atom": -3.075, "density_g_per_cm3": 7.52, "volume_Å3_per_atom": 11.12, "volume_above_vegards_law_percent": 0.1, "mean_nearest_neighbour_distances_Å": {"Ga–O": 2.01, "Sc–O": 2.1}}, "ground_state": {"method": "r²SCAN", "program": "dft", "energy_above_hull_meV_per_atom": 9}, "notes_on_the_results": {"notes": ["The bowing is of the gap from Γ to near k = (0.12, 0.01, −0.45), which is 5.17 eV in GaTaO4 and 5.98 in ScTaO4.", "The structure is the supercell's average, in GaTaO4's symmetry, and the atoms lie up to 0.11 Å from its sites. A learned potential took the relaxation's first steps, and DFT finished it.", "The formation energy is relative to α-Ga, hcp Sc (ferromagnetic in r²SCAN, unlike the real metal; the moments lower that metal by about 40 meV per Sc atom), bcc Ta and O₂ molecules."]}, "run_times": {"this_property": ["r²SCAN single point, 4 runs (12 atoms): from 3 s (48 k-points) to 36 s (300 k-points) on 4 vCPUs, summing to 74 s.", "r²SCAN relaxation (12 atoms, 72 k-points, 6 steps): 8 s on 4 vCPUs (AMD EPYC).", "r²SCAN single point with band energies (12 atoms, 72 k-points, bands at 163 k-points): 9 s on 16 vCPUs (AMD EPYC).", "r²SCAN single point with band energies, 2 runs (12 atoms, 72 k-points): 7 s (bands at 85 k-points) and 11 s (bands at 99 k-points) on 4 vCPUs (Intel Xeon).", "r²SCAN+SOC single point with band energies (12 atoms, 48 k-points, bands at 16 k-points): 6 s on 16 vCPUs (AMD EPYC).", "The learned potential PET-MAD, first guess at the structure, which DFT may not use (12 atoms): 15 s on 4 vCPUs (AMD EPYC).", "r²SCAN single point, 4 runs (12 atoms): from 9 s (80 k-points) to 14 s (300 k-points) on 4 vCPUs (Intel Xeon), summing to 44 s.", "r²SCAN relaxation, 3 runs (12 atoms): from 6 s (48 k-points, 2 steps) to 13 s (72 k-points, 6 steps) on 4 vCPUs (Intel Xeon), summing to 31 s.", "r²SCAN relaxation (120 atoms, 2×2×2 k-mesh, 5 steps): 89 s on 16 vCPUs (Intel Xeon).", "r²SCAN single point with band energies, 2 runs: 8 s (12 atoms, 72 k-points, bands at 147 k-points) and 46 s (120 atoms, 1 k-point, bands at 12 k-points) on 16 vCPUs (Intel Xeon).", "r²SCAN single point with band energies, 4 runs (12 atoms): from 6 s to 7 s (both of those: 10 k-points, bands at 9 k-points) on 4 vCPUs (Intel Xeon), summing to 27 s.", "The learned potential PET-MAD, relaxations of the shaken end members, with the choice of their supercell (120 atoms): 28 s on 4 vCPUs (Intel Xeon).", "HSE06 single point with band energies, 4 runs (12 atoms, bands at 9 k-points): from 8 s (48 k-points) to 13 s (10 k-points) on 16 vCPUs, summing to 46 s.", "icet and the learned potential PET-MAD, search for a special quasirandom structure, and its relaxation to start DFT from (120 atoms): 51 s on 4 vCPUs (Intel Xeon).", "r²SCAN+SOC single point with band energies, 2 runs (12 atoms, 10 k-points, bands at 9 k-points): 15 to 16 s each on 4 vCPUs (Intel Xeon).", "HSE06 single point with unfolded bands (120 atoms, 1 k-point, bands at 9 k-points): 35 min on 16 vCPUs (AMD EPYC).", "Together these used 11 vCPU-hours.", "Of these, the runs added for a random alloy's supercell (methods run: r²SCAN, a learned potential, HSE06, r²SCAN+SOC) used 10 vCPU-hours.", "A calculation may also rest on runs that weren't added for it.", "Its runs, timed or not, include those on its pure end members."]}}